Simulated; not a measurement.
{"formula": "CaMg6Al", "space_group": "Amm2", "property": "orbital make-up of the electronic states", "method": {"name": "r²SCAN, with Löwdin's projections of the states", "program": "our DFT code", "known_error": "In our tests on 61 crystals, our DFT code and VASP agreed within 0.05 eV on a centre and 1 point on a share nine times in ten, but another choice of orbitals often changes a share by 10 to 60% of itself, and typically moves a centre by 0.1 eV, or by 0.3 for an early metal's d and 0.7 for a metal's p."}, "notes": ["Our DFT code projects the states on free atoms' orbitals, made orthogonal by Löwdin's method, and our own script averages over energy, so counts and shares are approximate.", "A shell's centre is the mean energy of the middle 80% of its filled states, over all its element's atoms, and its marks are the means around their 10% and 90% points. Its count includes its share of the bonds, so a formally empty shell has one too.", "Energies are from the Fermi level, and states are counted down to −17 eV. A shell may have gaps between its marks, so its centre is a mean and needn't be a level. Weight in a distant band can pull a mark far out, and the centre too.", "Densities of states are of both spins, and are converged to about 5%, except beside narrow peaks and in dips. Those at the Fermi level are averaged over about 0.1 eV, so beside a steep edge they take in its tail.", "The empty d shell of Ca is projected on for the shares, and not for the counts.", "The d shell of Ca is wide enough to take in part of the neighbours' states, so its weight at the Fermi level can be too high."], "caution": "Some of these results are doubtful; see the notes after them.", "values": {"filled_shells": {"Al 3p": {"electrons_per_atom": 3.5, "centre_eV": -2.19, "lower_mark_eV": -4.5, "upper_mark_eV": -0.5}}, "states_at_the_fermi_level_per_eV_per_atom": 0.44, "mean_states_per_eV_per_atom_in_ranges_from_the_fermi_level": {"−1.5 to 0 eV": 0.44, "−0.3 to 0 eV": 0.4, "0 to 0.3 eV": 0.53, "0 to 1.5 eV": 0.48}, "shares_at_the_fermi_level_percent": {"Ca 3d": 19, "Al 3p": 16, "the rest": 64}, "states_at_the_fermi_level_per_eV_per_atom_of_its_element": {"Ca 3d": 0.68, "Al 3p": 0.57}}, "structure": {"cell": {"a": 5.122, "b": 6.355, "c": 11.589}, "sites": [["Ca", "2a", 0, 0, 0], ["Mg", "2b", 0.5, 0, 0.1663], ["Mg", "2b", 0.5, 0, 0.6471], ["Mg", "4d", 0, 0.2497, 0.7474], ["Mg", "4e", 0.5, 0.2435, 0.4044], ["Al", "2a", 0, 0, 0.4826]], "relaxed_in": "r²SCAN", "starting_structure": "a calculated one from the Alexandria database"}, "ground_state": {"method": "r²SCAN", "program": "our DFT code", "energy_above_hull_meV_per_atom": 106, "magnetic_order": "none"}, "notes_on_the_results": {"notes": ["Within 1.5 eV of the Fermi level the density of states, per eV and atom and averaged over about 0.1 eV, is highest (0.56) at +0.15 eV. Within 1.5 eV of the Fermi level it is lowest (0.40) at +0.70 eV.", "The rest of the states lies in shells that aren't named, such as most elements' outer s, or in no orbital, as between the atoms. At the Fermi level it is so large that the named shells are a poor description. Most metals' empty p shells aren't projected on, so their neighbours' counts and shares take in part of that weight.", "The remaining notes are on the crystal's structure and ground state.", "Learned potentials relaxed some other structures of this formula and put them higher, and DFT didn't calculate them, so one may still be lower."]}, "run_times": {"this_property": ["Our DFT code, r²SCAN single point with density of states, 2 runs (8 atoms, 7×7×7 k-mesh, 1,872-point k-mesh for the density of states): 37 to 44 s each on 16 vCPUs (Intel Xeon).", "Of these, the runs added for the analysis of the shells (methods run: r²SCAN) used 12 vCPU-minutes.", "Of these, the runs added for the analysis of the Fermi level (methods run: r²SCAN) used 9.9 vCPU-minutes.", "A calculation may also rest on runs that weren't added for it."]}}